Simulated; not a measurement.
{"formula": "Ta2AuC", "space_group": "R-3m", "property": "plasma frequency and Fermi velocity", "method": {"name": "r²SCAN", "program": "The DFT code and BoltzTraP2 26.3.1", "known_error": "In our tests on 28 metals, its plasma frequencies missed the measured ones by 13% in the median and were mostly too high, most of all in the magnets Fe and FeSn, at 1.7 and 2.6 times the measured."}, "notes": ["BoltzTraP2 interpolated the bands from 391 irreducible k-points. The sums over the Fermi surface are at 300 K, without spin–orbit coupling. The plasma frequency is Drude's, unscreened. All electrons are taken to have one mean free path λ, which isn't calculated. Correlations that make electrons heavier are left out."], "values": {"plasma_frequency_eV": 5.63, "rms_fermi_velocity_1e5_m_per_s": 6.19, "resistivity_times_mean_free_path_1e-16_ohm_m2": 10.1, "lowest_plasma_frequency_eV": 4.36, "highest_plasma_frequency_eV": 6.16, "resistivity_times_mean_free_path_along_best_axis_1e-16_ohm_m2": 8.31, "resistivity_times_mean_free_path_along_worst_axis_1e-16_ohm_m2": 17.6}, "structure": {"cell": {"a": 3.137, "c": 20.782}, "sites": [["Ta", "6c", 0, 0, 0.2241], ["Au", "3a", 0, 0, 0], ["C", "3b", 0, 0, 0.5]], "relaxed_in": "r²SCAN", "starting_structure": "a calculated one from the Alexandria database"}, "ground_state": {"method": "r²SCAN", "program": "dft", "energy_above_hull_meV_per_atom": 40, "magnetic_order": "none"}, "notes_on_the_results": {"notes": ["The plasma frequency is 6.16 eV in the ab plane and 4.36 along c, with a root mean square of 5.63. On their own k-mesh, these sums have 0.47 states per eV and atom at the Fermi level.", "The resistivity times λ is 8.31 × 10⁻¹⁶ Ω m² in the ab plane and 17.6 along c, with a harmonic mean of 10.1."]}, "run_times": {"this_property": ["r²SCAN single point with band energies, 3 runs (4 atoms, 800 k-points): from 9 s (bands at 144 k-points) to 13 s (bands at 391 k-points) on 4 vCPUs (AMD EPYC), summing to 34 s.", "BoltzTraP2, band interpolation and Boltzmann transport, 2 runs (4 atoms, 3 bands): 8 s (391 irreducible k-points) and 9 s (144 irreducible k-points) on 4 vCPUs (Intel Xeon).", "Together these used 3.4 vCPU-minutes."]}}